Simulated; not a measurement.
{"formula": "C15H9BF2O3", "space_group": "P-1", "property": "refractive index and optical absorption", "method": {"name": "r²SCAN+rVV10 by independent particles, moved to HSE06's gap, without excitons, local fields, phonons or spin–orbit coupling", "program": "dft", "known_error": "In our tests on three crystals of molecules or rare-gas atoms the refractive index was 6 to 9% too high, partly because their relaxed cells are denser than the measured ones."}, "notes": ["Local fields, which are strong in a molecule or a molecular ion, would lower the index most along its bonds, and can halve the birefringence, though they hardly changed a carbonate's.", "The onsets rest on HSE06's gap, which is too narrow in such crystals, and leave out excitons, which lower a real edge and so take back much of that error, or reverse it. In our two tests, that gap lay 0.3 and 0.4 eV above the measured edge of absorption.", "Coordinates of k are in the reciprocal axes of the conventional cell."], "caution": "The crystal's structure or ground state is in some doubt; see the notes after the results.", "values": {"refractive_index_at_long_wavelengths": 1.93, "electronic_permittivity": 3.71, "refractive_index_at_589_nm": 2.12, "refractive_index_at_589_nm_by_polarisation": {"at 19° from a": 1.53, "at 31° from b": 2.1, "at 49° from c": 2.59}, "birefringence_at_long_wavelengths": 0.713, "birefringence_at_589_nm": 1.068, "abbe_number": null, "onset_of_direct_absorption_at_1_per_μm_eV": 2.91, "onset_above_band_gap_eV": 0.34, "onset_of_direct_absorption_at_10_per_μm_eV": 2.93, "direct_absorption_at_589_nm_per_μm": 0, "efficiency_of_an_ideal_solar_cell_0.5_μm_thick_by_direct_absorption_percent": 5.7}, "structure": {"cell": {"a": 6.972, "b": 9.568, "c": 9.647, "alpha": 74.39, "beta": 78.14, "gamma": 71.69}, "sites": [["C", "2i", 0.006, 0.3522, 0.4083], ["C", "2i", 0.0438, 0.1984, 0.4174], ["C", "2i", 0.0721, 0.4438, 0.2818], ["C", "2i", 0.146, 0.1365, 0.2987], ["C", "2i", 0.1744, 0.3824, 0.1609], ["C", "2i", 0.2094, 0.2274, 0.1705], ["C", "2i", 0.2202, 0.8744, 0.95], ["C", "2i", 0.2432, 0.4782, 0.0286], ["C", "2i", 0.2585, 0.731, 0.9246], ["C", "2i", 0.2593, 0.9885, 0.8349], ["C", "2i", 0.334, 0.4402, 0.8977], ["C", "2i", 0.3382, 0.9612, 0.6954], ["C", "2i", 0.3435, 0.7009, 0.7866], ["C", "2i", 0.3844, 0.5499, 0.7768], ["C", "2i", 0.382, 0.8187, 0.671], ["H", "2i", 0.0086, 0.8718, 0.4829], ["H", "2i", 0.0418, 0.5634, 0.2751], ["H", "2i", 0.0788, 0.599, 0.5007], ["H", "2i", 0.1781, 0.0166, 0.3053], ["H", "2i", 0.1621, 0.8927, 0.0587], ["H", "2i", 0.2302, 0.1012, 0.8521], ["H", "2i", 0.29, 0.1787, 0.0788], ["H", "2i", 0.3658, 0.0538, 0.6082], ["H", "2i", 0.4466, 0.793, 0.5656], ["B", "2i", 0.4743, 0.3269, 0.7058], ["O", "2i", 0.2111, 0.623, 0.0382], ["O", "2i", 0.3828, 0.3067, 0.8627], ["O", "2i", 0.4671, 0.494, 0.6637], ["F", "2i", 0.3266, 0.7598, 0.31], ["F", "2i", 0.3565, 0.2978, 0.6248]], "relaxed_in": "r²SCAN+rVV10", "starting_structure": "a measured one from the Crystallography Open Database"}, "ground_state": {"method": "r²SCAN+rVV10", "program": "dft", "energy_above_hull_meV_per_atom": 206, "magnetic_order": "none"}, "notes_on_the_results": {"notes": ["Every transition is moved up by 0.58 eV, which makes the least direct gap 2.59 eV, as in HSE06. The band gap in HSE06 is 2.57 eV, and without phonons nothing is absorbed between the two.", "The transition across r²SCAN+rVV10's least direct gap, at the zone-boundary point k = (0.5, 0.5, 0.5), is forbidden or nearly so: its Kane energy 2|p|²/m is under 0.01 eV. The first transition at that point whose mean Kane energy is 1 eV or more lies 0.42 eV higher.", "Direct absorption that is under 1 per μm, but can still matter in a thick piece, begins at the least direct gap of 2.59 eV.", "Some polarisation reaches 1 per μm at 2.90 eV, and at 3.86 eV all of them do, a spread of 0.96 eV. The first polarisation lies at 43° from c and the last at 37° from a, 74° apart. In between, the strongest absorption falls back to 1.3 per μm, at 3.31 eV.", "Up to 10 eV, the mean ε₂, smoothed by 0.1 eV, has 7 peaks, of which the lowest in energy and the most prominent are 9.5 at 3.0 eV, 2.5 at 4.2 eV, 2.9 at 5.1 eV and 3.7 at 6.1 eV.", "The mean index rises by 0.2994 from 656 to 486 nm, for an Abbe number of 3.7, which doesn't count, since the crystal absorbs at or near those wavelengths.", "Sunlight (AM1.5G) offers 5.4 mA/cm² above the band gap of 2.57 eV, of which a film 500 nm thick on a mirror, with no reflection at its front, absorbs 2.8. With only the radiative loss of a perfect absorber with that gap, a film's efficiency would be 5.7%.", "The remaining notes are on the crystal's structure and ground state.", "Its volume ends 7% smaller than in the measured structure from which it began. The calculation leaves out thermal and zero-point expansion.", "In our tests on crystals of molecules, so narrow a gap in r²SCAN+rVV10 was typically 25 to 40% narrower than HSE06's, which may itself be too narrow."]}, "run_times": {"this_property": ["HSE06 single point with band energies (60 atoms, 18 k-points, bands at 6 k-points): 33 s on 32 vCPUs (Intel Xeon).", "r²SCAN+rVV10 single point with independent-particle optics (60 atoms, 36 k-points, 247 bands, k·p interpolation between the k-points): 83 s on 16 vCPUs (Intel Xeon).", "r²SCAN+rVV10 single point with independent-particle optics (60 atoms, 36 k-points, 1 k-point for the optics, 78 empty bands): 35 s on 16 vCPUs (Intel Xeon).", "Together these used 49 vCPU-minutes."]}}